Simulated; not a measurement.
{"formula": "Sc2VInN", "space_group": "P4/mmm", "property": "altermagnetism and spin splitting", "method": {"name": "r²SCAN", "program": "dft", "known_error": "Its classing of a given order agreed with a second analysis for all 137 antiferromagnets in our tests, so it is as sure as the calculated order and structure."}, "notes": ["In the calculated order, spins are opposed in all of the V–V pairs at 4.17 Å and in none at 4.43 Å. The real crystal's pattern can be another.", "The remaining notes are on the crystal's structure and ground state.", "r²SCAN can give a metal moments that are too large, or that the real one lacks, and can choose the wrong order."], "values": {"is_altermagnet": false, "largest_spin_moment_within_a_sphere_μB": 1.71}, "structure": {"cell": {"a": 4.432, "c": 4.167}, "sites": [["Sc", "2e", 0, 0.5, 0.5], ["V", "1a", 0, 0, 0], ["In", "1c", 0.5, 0.5, 0], ["N", "1b", 0, 0, 0.5]], "relaxed_in": "r²SCAN", "starting_structure": "a calculated one from the Alexandria database"}, "ground_state": {"method": "r²SCAN", "program": "dft", "energy_above_hull_meV_per_atom": 38, "magnetic_order": "antiferromagnetic"}, "notes_on_the_results": {"notes": ["It isn't an altermagnet, since a translation takes one spin's atoms to the other's, which makes the two spins' bands the same at every k-point. None of the orders that were searched is one."]}}